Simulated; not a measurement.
{"formula": "MnRhSn4", "space_group": "I422", "property": "magnetic moments under pressure", "method": {"name": "r²SCAN, from cells of slightly less and more volume with the shape and atoms relaxed, at 0 K", "program": "dft", "known_error": "In our tests of r²SCAN on three strongly magnetic metals, the net moment's fall with pressure was within 12% of the measured one in two of them, but three times too small in YFe₂, and in 29 crystals whose d ln m/d ln V was 1 or more, another meta-GGA found no magnetic order in half, and typically differed by a factor of two in the rest."}, "notes": ["The values leave out spin–orbit coupling.", "The remaining notes are on the crystal's structure and ground state.", "r²SCAN puts grey tin, the reference for Sn, about 0.1 eV per atom too far below white tin, the metal (against the real difference in Mehl et al., arXiv:2010.07168). So a metal's formation energy can be about 0.1 eV too high for each Sn atom, as our fit to measured intermetallics also finds, with a wide scatter. That changes its energy above the hull only where elemental Sn is a competing phase.", "r²SCAN can give a metal moments that are too large, or that the real one lacks, and can choose the wrong order."], "values": {"log_moment_slope_with_log_volume": 0.87, "hydrostatic_bulk_modulus_GPa": 84.9}, "structure": {"cell": {"a": 6.63, "c": 5.51}, "sites": [["Mn", "2a", 0, 0, 0], ["Rh", "2b", 0, 0, 0.5], ["Sn", "8j", 0.3398, 0.8398, 0.25]], "relaxed_in": "r²SCAN", "starting_structure": "a calculated one from the Open Quantum Materials Database"}, "ground_state": {"method": "r²SCAN", "program": "dft", "energy_above_hull_meV_per_atom": 63, "magnetic_order": "antiferromagnetic"}, "notes_on_the_results": {"notes": ["With 2% less and more volume (steps of 0.02 in ln V), and the shape and atoms relaxed, in the same magnetic order, the pressure changes by +1.80 and −1.60 GPa, which is a bulk modulus of 84.9 GPa. Each 1% of volume changes a by 0.35% and c by 0.31%.", "The integral of the spin density's size, which is 0.75 μB per atom, changes by −1.79% when squeezed and by +1.70% when stretched, so d ln m/d ln V is 0.87."]}, "run_times": {"this_property": ["r²SCAN relaxation in a fixed cell, 5 runs (12 atoms, 360 k-points, spin-polarised): from 21 s (1 step) to 43 s (3 steps) on 16 vCPUs (Intel Xeon), summing to 2.4 min."]}}